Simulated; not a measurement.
{"formula": "BaCaCuF7", "space_group": "P2_1/c", "property": "Bader charges", "method": {"name": "r²SCAN, with Bader's analysis of the density", "program": "our DFT code", "known_error": "In our tests on over 100 crystals, our DFT code's and VASP's mean charges of an element differed by 0.01 e in the median, and by about 0.3 e at most, in perchlorates, where our DFT code's match a calculation with all the electrons."}, "notes": ["Sites are numbered by element in the order of the structure's list, and are given only where an element's atoms differ by 0.05 e or more.", "A Bader charge is not an oxidation state: in a salt it's usually smaller, and in an alloy it also counts how the atoms share the space.", "Our own script averages the atoms' charges, and gives any maximum of the density on a bond between two like atoms of a non-metal or metalloid to those atoms.", "The remaining notes are on the crystal's structure and ground state.", "r²SCAN can choose the wrong magnetic order, or give one to a crystal that really has none."], "caution": "The crystal's structure or ground state is in some doubt; see the notes after the results.", "values": {"mean_charges_e": {"Ba": 1.76, "Ca": 1.7, "Cu": 1.74, "F": -0.74}, "charges_of_unlike_sites_e": {"F1": -0.73, "F2": -0.83, "F3": -0.73, "F4": -0.72, "F5": -0.74, "F6": -0.72, "F7": -0.74}, "mean_basin_volumes_Å3": {"Ba": 23.8, "Ca": 11.6, "Cu": 7.0, "F": 13.9}}, "structure": {"cell": {"a": 5.484, "b": 10.86, "c": 9.375, "beta": 92.14}, "sites": [["Ba", "4e", 0.232, 0.1529, 0.4805], ["Ca", "4e", 0.2251, 0.5768, 0.3619], ["Cu", "4e", 0.3085, 0.655, 0.6972], ["F", "4e", 0.0305, 0.732, 0.7736], ["F", "4e", 0.1123, 0.5266, 0.1438], ["F", "4e", 0.1426, -0.0213, 0.1086], ["F", "4e", 0.2291, 0.7406, 0.5273], ["F", "4e", 0.4136, 0.1048, 0.9058], ["F", "4e", 0.3998, 0.5563, 0.8532], ["F", "4e", 0.5036, 0.7126, 0.2717]], "relaxed_in": "r²SCAN", "starting_structure": "a calculated one from the Materials Project"}, "ground_state": {"method": "r²SCAN", "program": "our DFT code", "energy_above_hull_meV_per_atom": 16, "magnetic_order": "antiferromagnetic"}, "notes_on_the_results": {"notes": ["The remaining notes are on the crystal's structure and ground state.", "The crystal's relaxation moved far from the starting structure.", "Without a U, the gap in r²SCAN of a compound with moments on an open d shell can be several times too narrow."]}, "run_times": {"this_property": ["Our DFT code, r²SCAN single point with Bader charges (40 atoms, 72 k-points, spin-polarised): 2.5 min on 16 vCPUs (AMD EPYC)."]}}